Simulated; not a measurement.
{"formula": "YNiAl2", "space_group": "Pnma", "property": "orbital make-up of the electronic states", "method": {"name": "r²SCAN, with Löwdin's projections of the states", "program": "our DFT code", "known_error": "In our tests on 61 crystals, our DFT code and VASP agreed within 0.05 eV on a centre and 1 point on a share nine times in ten, but another choice of orbitals often changes a share by 10 to 60% of itself, and typically moves a centre by 0.1 eV, or by 0.3 for an early metal's d and 0.7 for a metal's p."}, "notes": ["Our DFT code projects the states on free atoms' orbitals, made orthogonal by Löwdin's method, and our own script averages over energy, so counts and shares are approximate.", "A shell's centre is the mean energy of the middle 80% of its filled states, over all its element's atoms, and its marks are the means around their 10% and 90% points. Its count includes its share of the bonds, so a formally empty shell has one too.", "Energies are from the Fermi level, and states are counted down to −12 eV, or −17 for Y 4d and Al 3p. A shell may have gaps between its marks, so its centre is a mean and needn't be a level. Weight in a distant band can pull a mark far out, and the centre too.", "Densities of states are of both spins, and are converged to about 5%, except beside narrow peaks and in dips. Those at the Fermi level are averaged over about 0.1 eV, so beside a steep edge they take in its tail.", "The rest of the states lies in shells that aren't named, such as most elements' outer s, or in no orbital, as between the atoms. Most metals' empty p shells aren't projected on, so their neighbours' counts and shares take in part of that weight.", "The d shell of Y is wide enough to take in part of the neighbours' states, so its weight in the filled states and at the Fermi level can be too high."], "structure": {"cell": {"a": 15.036, "b": 6.813, "c": 5.512}, "sites": [["Y", "4c", 0.1046, 0.25, 0.2257], ["Y", "4c", 0.3619, 0.25, 0.5221], ["Ni", "4c", 0.183, 0.25, 0.7573], ["Ni", "4c", 0.4284, 0.25, 0.0076], ["Al", "8d", 0.0425, 0.0578, 0.7122], ["Al", "8d", 0.2109, 0.5551, 0.5247]], "relaxed_in": "r²SCAN", "starting_structure": "a calculated one from the Alexandria database"}, "values": {"filled_shells": {"Y 4d": {"electrons_per_atom": 2.2, "centre_eV": -2.21, "lower_mark_eV": -5.7, "upper_mark_eV": -0.3}, "Ni 3d": {"electrons_per_atom": 8.9, "centre_eV": -2.23, "lower_mark_eV": -3.3, "upper_mark_eV": -1.2}, "Al 3p": {"electrons_per_atom": 2.3, "centre_eV": -2.91, "lower_mark_eV": -6.4, "upper_mark_eV": -0.6}}, "states_at_the_fermi_level_per_eV_per_atom": 0.37, "mean_states_per_eV_per_atom_in_ranges_from_the_fermi_level": {"−1.5 to 0 eV": 0.65, "−0.3 to 0 eV": 0.49, "0 to 0.3 eV": 0.35, "0 to 1.5 eV": 0.48}, "shares_at_the_fermi_level_percent": {"Y 4d": 40, "Al 3p": 32, "Ni 3d": 18, "the rest": 10}, "states_at_the_fermi_level_per_eV_per_atom_of_its_element": {"Y 4d": 0.6, "Ni 3d": 0.27, "Al 3p": 0.24}}, "ground_state": {"method": "r²SCAN", "program": "our DFT code", "energy_above_hull_meV_per_atom": 29, "magnetic_order": "none"}, "notes_on_the_results": {"notes": ["Within 1.5 eV of the Fermi level the density of states, per eV and atom and averaged over about 0.1 eV, is highest (0.88) at −1.45 eV. Within 1.5 eV of the Fermi level it is lowest (0.32) at +0.60 eV.", "The remaining notes are on the crystal's structure and ground state.", "The crystal lies 29 meV per atom above another structure of this formula, one from the Materials Project in space group Cmcm."]}, "run_times": {"this_property": ["Our DFT code, r²SCAN single point with density of states (32 atoms, 105 k-points, 600-point k-mesh for the density of states): 2.3 min on 16 vCPUs (Intel Xeon)."]}}